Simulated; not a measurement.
{"formula": "Na2Mg2NiH6", "space_group": "Pnma", "property": "point defect", "of": {"defect": "H vacancy", "site": ["H", "8d", 0.2234, 0.4843, 0.8711]}, "method": {"name": "DD-RSH-CAM supercell at one k-point, with the atoms held where r²SCAN left them after a search in PBEsol, and corrected for its size", "program": "VASP 6.6.1, with our DFT code for the band gap and the permittivities, and pydefect 0.10.1 for the correction"}, "notes": ["VASP then ran DD-RSH-CAM on three of the defect's structures and on the perfect cell, with the atoms held. Those are the states that were stable in r²SCAN or might become so, and the hybrid hasn't tested any other charge. The valence-band top is the perfect cell's highest level, moved by r²SCAN's step from its k-point to the true top, and the gap of 3.3 eV is DD-RSH-CAM's by our DFT code. DD-RSH-CAM's share of exact exchange falls from 100% at short range to 21% at long range, which is the inverse of the crystal's electronic permittivity, and is half way between at 0.4 Å. Where a band edge is made of d levels whose shell isn't full, DD-RSH-CAM's gap can be far too wide: by 1 to 3 eV in the monoxides from MnO to NiO (Liu et al., 2020, J. Phys.: Condens. Matter 32, 015502). In our tests it is 0.7 eV too wide in TiO₂, whose shell is empty, and in LiCoO₂, whose cobalt has no moment, it is 6.5 eV where HSE06 gives 4.2.", "The remaining notes are on the crystal's structure and ground state.", "The gap in r²SCAN is typically 20 to 30% too narrow, by our tests."], "caution": "Some of these results are doubtful; see the notes after them.", "values": {"host_band_gap_eV": 3.34, "stable_charges": [1, 0, -1], "transition_levels": [{"charges": "+1/0", "above_valence_band_eV": 1.1, "below_conduction_band_eV": 2.24}, {"charges": "0/-1", "above_valence_band_eV": 2.27, "below_conduction_band_eV": 1.08}]}, "structure": {"cell": {"a": 11.311, "b": 8.36, "c": 5.345}, "sites": [["Na", "4c", 0.1063, 0.25, 0.0447], ["Na", "4c", 0.3287, 0.25, 0.5648], ["Mg", "8d", 0.1272, 0.5077, 0.5635], ["Ni", "4c", 0.4998, 0.25, 0.9443], ["H", "4c", 0.132, 0.25, 0.4731], ["H", "4c", 0.4088, 0.25, 0.1653], ["H", "8d", 0.0217, 0.6035, 0.2664], ["H", "8d", 0.2234, 0.4843, 0.8711]], "relaxed_in": "r²SCAN", "starting_structure": "a measured one from the Crystallography Open Database"}, "ground_state": {"method": "r²SCAN", "program": "our DFT code", "energy_above_hull_meV_per_atom": 0, "magnetic_order": "none"}, "notes_on_the_results": {"notes": ["Charges from +3 to −1 were calculated, in a supercell of 88 atoms whose images lie 9.9 Å apart. There, at one mean-value k-point, away from Γ, VASP relaxed 16 defect structures with PBEsol, and then, with r²SCAN, the best at each charge that the defect held. A relaxation stops, often at its first step in the second functional, once it is predicted to gain under 4 meV more in the first or 8 meV in the second, and that gain is counted. One that runs out of steps may have up to 50 meV left. The size correction (after Kumagai and Oba) uses a static permittivity of 8.9 to 15.4 by axis. Of three sites it is on the one that is lowest at a charge of +1, by 0.15 and 0.76 eV in PBEsol. Its other charges were started only there, and on another site its levels may differ. Of the four sites that H has, only three were calculated.", "As the Fermi level rises through the gap, the defect's charge goes from +1 to 0, then −1. (+1/0) lies 1.10 eV above the valence-band top and 2.24 eV below the conduction-band bottom. (0/−1) lies 2.27 eV above the valence-band top and 1.08 eV below the conduction-band bottom.", "Counting from the valence-band top, the study from r²SCAN's energies, in HSE06's gap of 2.6 eV, has (+1/0) at 0.98 eV; (0/−1) at 1.63 eV. That puts (+1/0) 1.62 eV and (0/−1) 0.97 eV below HSE06's conduction-band bottom.", "At a charge of +1, its 2 nearest Mg (at first 1.98 Å away) move about 0.3 Å outwards. At a charge of 0, with one unpaired electron and 72% of the atoms' spin on one Ni, its 2 nearest Mg (at first 1.98 Å away) move by under 0.05 Å on average. At a charge of −1, its 2 nearest Mg (at first 1.98 Å away) move about 0.25 Å inwards.", "At a charge of 0, DD-RSH-CAM leaves a force of 0.9 eV/Å, net of any in the perfect cell, on an atom, so that state might gain up to some tenths of an eV by relaxing."], "on_the_method": {"known_error": "This sort of defect wasn't checked systematically, but donors' levels deeper than 0.1 eV were 0.4 eV from measured ones on average, and anion vacancies' 0.2 eV."}}, "run_times": {"this_property": ["Our DFT code, r²SCAN DFPT permittivity and Born charges with their ground state (44 atoms, 36 k-points, further k-points of its own for the field's response): 54 s on 16 vCPUs (AMD EPYC).", "Our DFT code, RPA@r²SCAN dielectric matrix at one q-point with its ground state (44 atoms, 2 k-points, 2,108 empty bands, 100 eV screening cutoff): 2.2 min on 16 vCPUs (AMD EPYC).", "Our DFT code, DD-RSH-CAM single point (44 atoms, 30 k-points): 4.1 min on 32 vCPUs (Intel Xeon).", "Our DFT code, DD-RSH-CAM's screened stand-in single point with band energies (44 atoms, 30 k-points, bands at 3 k-points): 3.5 min on 32 vCPUs (AMD EPYC).", "Our DFT code, r²SCAN single point (44 atoms, 24 k-points): 22 s on 4 vCPUs (AMD EPYC).", "Our DFT code, HSE06 single point with band energies (44 atoms, 30 k-points, bands at 3 k-points): 2.3 min on 32 vCPUs (AMD EPYC).", "Our DFT code, r²SCAN single point with band energies (44 atoms, 54 k-points, bands at 4 k-points): 10 s on 16 vCPUs (AMD EPYC).", "Our DFT code, r²SCAN DFPT Γ-point phonons, permittivity and Born charges with their ground state (44 atoms, 36 k-points, further k-points of its own for the field's response): 2.5 min on 16 vCPUs (AMD EPYC).", "pydefect, finite-size charge corrections, 17 runs: 2 to 3 s each on 4 vCPUs (AMD EPYC), summing to 45 s.", "Its runs, timed or not, include those on the perfect crystal, and the semilocal search for the defect's structures."]}}